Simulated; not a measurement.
{"formula": "Mn4GaAlC2", "space_group": "P-6m2", "property": "surface energy and work function", "of": {"face": "(1 0 -1 1)", "terminations": ["Ga, with Mn at 0.42 Å and C at 1.02 Å beneath it as cut", "Mn, with C at 1.02 Å beneath it as cut"]}, "method": {"name": "r²SCAN on a slab", "program": "dft", "known_error": "In our r²SCAN tests on four faces of Fe and Ni, work functions were 0.25 to 1.0 eV too low, and Fe's mean surface energy matched measurement; other magnets' are untested."}, "notes": ["The slab was started in the crystal's magnetic order, and no other was tried at the face.", "The surface stress is rough: in our test on one face of a metal, it went from 0.8 to 1.9 N/m with the mesh and the thickness.", "The moments are sizes, for each element's outermost atoms, however deep those lie. Each is within a sphere whose radius is about 0.4 of its atom's shortest bond, so a change in that bond at the face changes the value by that alone.", "The cut isn't flat, but goes round some atoms.", "The cut breaks 32.4 Mn–Mn (2.73 to 2.87 Å), 10.8 Mn–C (1.98 Å), 8.1 Mn–Al (2.68 Å), 5.4 Al–Al (2.87 Å), 5.4 Ga–Ga (2.87 Å) and 5.4 Mn–Ga (2.65 Å) bonds per nm², for the two new faces together.", "The slab's two sides differ, so its energy and stress are their means, and any pair of numbers is in the order of the terminations.", "The slab is bare and stoichiometric. A learned potential (PET-OMat) chose its cut and starting positions, from which r²SCAN relaxed it, with its middle held. A reconstruction may have been missed, and no other thickness was tried.", "The remaining notes are on the crystal's structure and ground state.", "r²SCAN can give a metal moments that are too large, or that the real one lacks, and can choose the wrong order."], "structure": {"cell": {"a": 2.866, "c": 12.692}, "sites": [["Mn", "2g", 0, 0, 0.3338], ["Mn", "2h", "1/3", "2/3", 0.1632], ["Ga", "1a", 0, 0, 0], ["Al", "1d", "1/3", "2/3", 0.5], ["C", "2i", "2/3", "1/3", 0.2488]], "relaxed_in": "r²SCAN", "starting_structure": "a calculated one, made by putting other elements into a structure from the Materials Project or the Crystallography Open Database and relaxing it with the learned potential PET-OMat", "slab": {"atoms": 40, "thickness_A": 12.2, "surface_cell": {"a": 2.87, "b": 13.01, "gamma": 83.7}}}, "values": {"mean_surface_energy_J_per_m2": 1.69, "work_function_eV": [4.38, 4.23], "mean_tensile_surface_stress_averaged_over_directions_N_per_m": 1.2, "outer_atoms_move_out_from_slab_middle_A": [{"Ga": -0.04}, {"Mn": -0.07}], "moment_within_spheres_of_topmost_atoms_μB": [{"Mn": 2.95}, {"Mn": 3.18}], "their_moment_within_spheres_in_the_crystal_μB": [{"Mn": 2.4}, {"Mn": 2.32}]}, "ground_state": {"method": "r²SCAN", "program": "dft", "energy_above_hull_meV_per_atom": 4, "magnetic_order": "antiferromagnetic"}, "run_times": {"this_property": ["The learned potential PET-OMat, first guess at the structure, which DFT may not use (8 atoms): 13 s on 4 vCPUs (AMD EPYC).", "The learned potential PET-OMat, screening and relaxations of candidate slabs, 3 runs (at most 96 atoms): from 28 s (1 face) to 3.8 min (13 faces) on 16 vCPUs, summing to 5.7 min.", "r²SCAN relaxation in a fixed cell, 3 runs (spin-polarised, cell with vacuum, 5 steps): from 17 s (8 atoms, 169 k-points) to 4.2 min (40 atoms, 39 k-points) on 16 vCPUs (Intel Xeon), summing to 7.2 min.", "r²SCAN single point, 5 runs (spin-polarised): from 24 s (8 atoms, 2,166 k-points) to 2.7 min (40 atoms, 95 k-points, cell with vacuum) on 16 vCPUs, summing to 9.3 min.", "r²SCAN single point (8 atoms, 361 k-points, spin-polarised, cell with vacuum): 22 s on 4 vCPUs (Intel Xeon).", "Together these used 5.9 vCPU-hours.", "These runs were for 3 cuts of its faces together."]}}